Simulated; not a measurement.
{"material": "amorphous Dy₀.₈Mg₀.₂O₁.₄ on GaN", "family": "amorphous insulators on GaN and silicon carbide", "design": {"channel": "GaN", "host": "Dy", "guest": "Mg", "share": 0.2, "nitrogen": 0}, "what": "one cell of amorphous Dy₀.₈Mg₀.₂O₁.₄", "formula": "Dy32Mg8O56", "method": "Quenched from the melt with the learned potential PET-MAD, which also gave the vibrations, and relaxed with its cell in r²SCAN (our DFT code). The gap with vibrations is from one snapshot, so its difference from the gap at rest is noisy. A gap is at Γ. It passes over one filled level for every 20 anions, and up to as many empty ones that are spread over fewer than ten atoms. The optical permittivity is from r²SCAN in VASP.", "check_against_measurements": {"summary": "Barriers for holes were compared with 18 photoemission values from three groups, mostly of simple oxides on GaN. A change of insulator within one group's values was 0.63 eV off, against 1.03 eV for predicting no change, but among the metal oxides alone it was hardly better than predicting no change. Barriers for electrons failed the same check (1.6 eV off, no better than no change), and oxynitrides, the interface's own dipole and the other properties are unchecked.", "properties": {"barrier for holes": {"bar": "missed, with an error in a change of 0.63 eV, where 0.5 was allowed and predicting no change gives 1.03", "least_change_taken_as_resolved": "0.65 eV"}}, "failed": {"barrier for electrons": "an error in a change of 1.63 eV, against a bar of 0.50 and 1.60 for predicting no change"}}, "caveats": ["The learned potential treated Dy as Y. DFT has Dy with its 4f shell in the core, so the edges leave out any 4f levels.", "The hybrid's gaps of these glasses can miss those of real films by about 2 eV either way. Silica's is 9.9 eV against a measured 8.9 (Afanas'ev and Stesmans, 2000), and MgO's barriers on GaN are 2.3 eV for holes and 0.1 for electrons, against a measured 1.2 and 2.8 (Supardan and colleagues, 2019)."], "caution": "Some of these results are doubtful; see the notes after them.", "quench_ps": 13.8, "partly_crystallised": true, "density_g_cm3": 7.344, "optical_permittivity_zz": 3.654, "gap_ev": {"r2scan": 3.89, "hse06": 4.863, "dielectric_dependent_pbe0": 5.804, "dielectric_dependent_pbe0_with_vibrations": 5.622}, "cations": {"Dy": {"anions_around": 5.844, "median_bond_angstrom": 2.276}, "Mg": {"anions_around": 4.25, "median_bond_angstrom": 1.985}}, "largest_force_left_ev_angstrom": 0.04, "structure_from_learned_potential": {"lattice_angstrom": [[11.295, 0.0, 0.0], [0.0, 11.295, 0.0], [0.0, 0.0, 11.295]], "sites_fractional": [["O", 0.1327, 0.3232, 0.0163], ["Dy", 0.3546, 0.757, 0.3061], ["Mg", 0.847, 0.699, 0.9014], ["O", 0.5179, 0.6515, 0.246], ["Dy", 0.1421, 0.2417, 0.3843], ["Dy", 0.7652, 0.439, 0.0731], ["O", 0.8103, 0.428, 0.5608], ["O", 0.8867, 0.3313, 0.9728], ["O", 0.0658, 0.3599, 0.2536], ["O", 0.7687, 0.6259, 0.0535], ["Dy", 0.3631, 0.9661, 0.9134], ["O", 0.0442, 0.107, 0.2734], ["Dy", 0.6497, 0.7459, 0.3611], ["O", 0.4816, 0.8979, 0.3283], ["Dy", 0.0758, 0.4144, 0.8543], ["Dy", 0.8647, 0.9584, 0.111], ["Dy", 0.8915, 0.0675, 0.4013], ["O", 0.4377, 0.6128, 0.9814], ["Dy", 0.5552, 0.2633, 0.8493], ["O", 0.5212, 0.2904, 0.6514], ["Mg", 0.4462, 0.4458, 0.0054], ["Dy", 0.8906, 0.1628, 0.8597], ["O", 0.0381, 0.6567, 0.4842], ["O", 0.9193, 0.9072, 0.4955], ["O", 0.9742, 0.0318, 0.741], ["Mg", 0.2586, 0.2444, 0.9257], ["O", 0.9162, 0.7883, 0.7557], ["O", 0.5148, 0.9, 0.0275], ["Mg", 0.3927, 0.2062, 0.159], ["O", 0.6326, 0.5266, 0.7333], ["Dy", 0.1753, 0.4675, 0.1432], ["O", 0.3684, 0.3818, 0.15], ["O", 0.0155, 0.0719, 0.0226], ["O", 0.4522, 0.9956, 0.5747], ["O", 0.6013, 0.3696, 0.0099], ["O", 0.1903, 0.2571, 0.7691], ["O", 0.2318, 0.9906, 0.7683], ["O", 0.8151, 0.1107, 0.2207], ["Dy", 0.6466, 0.9501, 0.8774], ["Dy", 0.9339, 0.5005, 0.3538], ["Dy", 0.3319, 0.345, 0.6604], ["Dy", 0.0207, 0.653, 0.6785], ["O", 0.7757, 0.0454, 0.9624], ["O", 0.4238, 0.7813, 0.7708], ["O", 0.1652, 0.7599, 0.7457], ["Dy", 0.1738, 0.0291, 0.1452], ["O", 0.6805, 0.7594, 0.8808], ["Dy", 0.9655, 0.2401, 0.1404], ["Dy", 0.4425, 0.4779, 0.3028], ["O", 0.5096, 0.0781, 0.8267], ["O", 0.0773, 0.415, 0.4819], ["O", 0.2062, 0.8562, 0.2435], ["O", 0.1992, 0.9755, 0.4997], ["O", 0.7274, 0.2259, 0.7704], ["O", 0.9686, 0.8417, 0.236], ["Dy", 0.0766, 0.8337, 0.4077], ["Dy", 0.0995, 0.744, 0.1061], ["O", 0.201, 0.5179, 0.7116], ["O", 0.5903, 0.6608, 0.5224], ["O", 0.3831, 0.3586, 0.8687], ["Dy", 0.293, 0.6422, 0.8497], ["O", 0.2072, 0.8743, 0.9959], ["O", 0.1635, 0.5859, 0.9833], ["O", 0.7152, 0.1331, 0.4631], ["Mg", 0.9547, 0.3299, 0.5707], ["O", 0.3162, 0.1171, 0.0262], ["Dy", 0.7949, 0.4202, 0.7545], ["Mg", 0.8637, 0.9175, 0.6573], ["O", 0.7051, 0.8447, 0.1846], ["Mg", 0.857, 0.7036, 0.1875], ["O", 0.2661, 0.5725, 0.294], ["O", 0.926, 0.5506, 0.8192], ["O", 0.3894, 0.4666, 0.5023], ["Dy", 0.2147, 0.5568, 0.4891], ["O", 0.8246, 0.3599, 0.2354], ["Dy", 0.6058, 0.0993, 0.6218], ["O", 0.5308, 0.1315, 0.2251], ["Dy", 0.0649, 0.8975, 0.8534], ["O", 0.0092, 0.5931, 0.1951], ["O", 0.2775, 0.147, 0.2711], ["O", 0.5942, 0.3888, 0.3659], ["O", 0.692, 0.9301, 0.6859], ["Dy", 0.6771, 0.2298, 0.2993], ["Dy", 0.1357, 0.1133, 0.6481], ["Dy", 0.6018, 0.4585, 0.547], ["Dy", 0.3666, 0.0516, 0.4162], ["O", 0.7931, 0.6317, 0.329], ["Dy", 0.5868, 0.7144, 0.0512], ["O", 0.9599, 0.3116, 0.7387], ["O", 0.9525, 0.8046, 0.9981], ["O", 0.2755, 0.2098, 0.529], ["Mg", 0.5652, 0.9648, 0.1879], ["Dy", 0.5991, 0.7177, 0.708], ["O", 0.0039, 0.179, 0.5094], ["Dy", 0.3085, 0.8664, 0.6322], ["O", 0.2755, 0.7441, 0.4795]]}, "structure_after_r2scan": {"lattice_angstrom": [[11.286, -0.137, 0.255], [-0.137, 11.259, -0.219], [0.255, -0.219, 11.205]], "sites_fractional": [["O", 0.126, 0.3225, 0.0178], ["Dy", 0.3525, 0.7519, 0.2953], ["Mg", 0.8446, 0.6982, 0.9022], ["O", 0.5204, 0.6447, 0.2445], ["Dy", 0.1441, 0.2488, 0.3843], ["Dy", 0.7601, 0.4412, 0.0884], ["O", 0.8083, 0.4284, 0.5644], ["O", 0.8827, 0.3338, 0.9807], ["O", 0.0662, 0.3664, 0.2587], ["O", 0.7669, 0.6257, 0.0549], ["Dy", 0.3667, 0.9607, 0.9074], ["O", 0.0455, 0.1171, 0.27], ["Dy", 0.6428, 0.7446, 0.3618], ["O", 0.48, 0.893, 0.328], ["Dy", 0.0745, 0.4189, 0.8572], ["Dy", 0.8672, 0.9572, 0.1062], ["Dy", 0.8969, 0.0596, 0.396], ["O", 0.4284, 0.6196, 0.9827], ["Dy", 0.5488, 0.2633, 0.8466], ["O", 0.5239, 0.2909, 0.652], ["Mg", 0.4427, 0.4513, 0.0007], ["Dy", 0.8873, 0.1696, 0.8558], ["O", 0.036, 0.6548, 0.4814], ["O", 0.9259, 0.907, 0.4961], ["O", 0.9749, 0.0319, 0.7414], ["Mg", 0.2482, 0.2354, 0.9244], ["O", 0.9156, 0.7878, 0.7551], ["O", 0.5152, 0.9015, 0.0302], ["Mg", 0.3952, 0.2029, 0.1558], ["O", 0.6313, 0.5337, 0.7341], ["Dy", 0.1793, 0.4686, 0.1443], ["O", 0.3696, 0.3782, 0.1486], ["O", 0.027, 0.0596, 0.0192], ["O", 0.453, 0.0027, 0.5712], ["O", 0.6036, 0.3842, 0.9978], ["O", 0.1817, 0.2585, 0.7689], ["O", 0.233, 0.9966, 0.768], ["O", 0.8186, 0.1103, 0.2201], ["Dy", 0.6485, 0.9522, 0.8806], ["Dy", 0.9356, 0.506, 0.36], ["Dy", 0.3314, 0.3476, 0.6644], ["Dy", 0.0178, 0.6487, 0.6775], ["O", 0.7809, 0.0452, 0.9642], ["O", 0.4237, 0.7942, 0.7702], ["O", 0.1631, 0.762, 0.7314], ["Dy", 0.1718, 0.0267, 0.1506], ["O", 0.6821, 0.7617, 0.8826], ["Dy", 0.9673, 0.245, 0.1406], ["Dy", 0.4445, 0.4726, 0.3052], ["O", 0.5141, 0.0747, 0.8272], ["O", 0.0767, 0.4194, 0.4901], ["O", 0.2086, 0.8501, 0.2321], ["O", 0.2042, 0.9735, 0.496], ["O", 0.7266, 0.2206, 0.7699], ["O", 0.9697, 0.8555, 0.2381], ["Dy", 0.0794, 0.8282, 0.4065], ["Dy", 0.0965, 0.7416, 0.0996], ["O", 0.204, 0.5198, 0.718], ["O", 0.5881, 0.6578, 0.5239], ["O", 0.3777, 0.3508, 0.8706], ["Dy", 0.2841, 0.6622, 0.8572], ["O", 0.2172, 0.8408, 0.9703], ["O", 0.1572, 0.5793, 0.9846], ["O", 0.7212, 0.1276, 0.4634], ["Mg", 0.9503, 0.3287, 0.5715], ["O", 0.3121, 0.1134, 0.0242], ["Dy", 0.7866, 0.423, 0.7624], ["Mg", 0.8663, 0.9143, 0.6586], ["O", 0.7054, 0.8444, 0.1853], ["Mg", 0.8559, 0.7069, 0.1898], ["O", 0.2694, 0.5637, 0.3009], ["O", 0.9224, 0.5514, 0.8223], ["O", 0.3896, 0.4646, 0.505], ["Dy", 0.2193, 0.5574, 0.4971], ["O", 0.8274, 0.3585, 0.2423], ["Dy", 0.6107, 0.0948, 0.6249], ["O", 0.5276, 0.1312, 0.2353], ["Dy", 0.065, 0.9011, 0.8513], ["O", 0.0103, 0.5976, 0.2002], ["O", 0.2778, 0.1443, 0.271], ["O", 0.597, 0.3888, 0.3617], ["O", 0.6918, 0.9238, 0.6842], ["Dy", 0.6824, 0.2248, 0.3075], ["Dy", 0.1353, 0.1115, 0.6427], ["Dy", 0.6052, 0.4592, 0.5477], ["Dy", 0.3728, 0.0591, 0.4129], ["O", 0.7891, 0.6316, 0.3294], ["Dy", 0.5871, 0.7145, 0.0505], ["O", 0.9535, 0.3184, 0.7396], ["O", 0.9534, 0.8005, 0.9981], ["O", 0.2761, 0.213, 0.5261], ["Mg", 0.5671, 0.9641, 0.1908], ["Dy", 0.5985, 0.7223, 0.7087], ["O", 0.005, 0.1768, 0.508], ["Dy", 0.3117, 0.87, 0.6259], ["O", 0.2762, 0.7449, 0.4728]]}, "notes_on_the_results": {"known_limit": "Against 12 measured cases on GaN and SiC, ten of this method's conduction edges were within about 0.8 eV, as often high as low. MgO's was about 3 eV too low, and that of an oxide of Al and Ti 1.5 eV too high. So a change in the barrier for electrons between insulators was no better than predicting none. Where our DFT code holds a lanthanide's 4f shell in the core, it uses pslibrary's PAW files with an added f projector. That projector was set by agreement with VASP, so a repeat in VASP isn't wholly independent. "}, "run_times": ["r²SCAN and HSE06 on the channel's crystal in our DFT code (4 atoms): 11 s on 16 vCPUs (Intel Xeon).", "melt, quench and vibrations of the glass with PET-MAD, 6 runs (96 atoms): 2,315 to 2,962 s each on 4 vCPUs (AMD EPYC).", "r²SCAN relaxation of the glass in our DFT code, 6 runs (96 atoms): 80 to 726 s each on 16 vCPUs (AMD EPYC, Intel Xeon).", "levels of the glass in our DFT code, once with HSE06 and twice with dielectric-dependent PBE0, 6 runs (96 atoms): 178 to 301 s each on 16 vCPUs (AMD EPYC, Intel Xeon).", "melt and quench of the insulator on the channel with PET-MAD, 10 runs (285 atoms): 971 to 2,263 s each on 16 vCPUs (AMD EPYC, Intel Xeon).", "r²SCAN relaxation of the stack in our DFT code, 10 runs (375 atoms): 327 to 1,827 s each on 16 vCPUs (AMD EPYC, Intel Xeon)."]}